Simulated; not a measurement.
{"formula": "BaSn(OH)6", "space_group": "P2_1/c", "property": "electronic permittivity and Born charges", "method": {"name": "HSE06 perturbation theory, with the ions held, on the structure from r²SCAN", "program": "dft", "known_error": "In our tests of HSE06 on 19 crystals without moments, the electronic permittivity was typically 2% from the measured one, and at worst 35% too low, but no tested crystal was molecular or hydrogen-bonded."}, "notes": ["The indices and the reflectance, at normal incidence, hold well below the gap and above the vibrations, and the polarisability is by Clausius and Mossotti's relation. A single permittivity is a mean over directions, and the single index and the reflectance follow from the mean electronic permittivity. The principal indices are listed lowest first, and the birefringence is their spread.", "Tensors have x along a and y in the plane of a and b, and a Born tensor is that of the atom at its site's listed position, with a row for each direction of the field. An element's sites are numbered in the structure's order.", "The structure's stability wasn't tested in HSE06.", "The values leave out spin–orbit coupling.", "The remaining notes are on the crystal's structure and ground state.", "The gap in r²SCAN is typically 20 to 30% too narrow, by our tests."], "values": {"electronic_permittivity": 2.71, "refractive_index": 1.65, "principal_refractive_indices": [1.64, 1.646, 1.656], "birefringence": 0.016, "reflectance_below_the_gap": 0.06, "electronic_polarisability_Å3_per_formula_unit": 12.6, "electronic_permittivity_tensor": [[2.69, 0, 0.01], [0, 2.71, 0], [0.01, 0, 2.74]], "born_charges_e": [{"site": "Ba", "mean": 2.63, "tensor": [[2.39, 0.01, -0.02], [-0.02, 2.81, -0.02], [-0.12, 0.04, 2.68]]}, {"site": "Sn1", "mean": 3.79, "tensor": [[3.64, 0.03, 0.05], [0.03, 3.89, 0.1], [0.09, 0.05, 3.85]]}, {"site": "Sn2", "mean": 3.84, "tensor": [[3.85, 0.05, 0.03], [-0.06, 3.82, 0], [0.06, 0.06, 3.84]]}, {"site": "O1", "mean": -1.59, "tensor": [[-1.5, -0.02, 0.18], [-0.06, -1.45, -0.08], [0.14, 0.02, -1.82]]}, {"site": "O2", "mean": -1.61, "tensor": [[-1.59, 0.11, 0.04], [0.17, -1.73, 0.01], [-0.03, 0, -1.52]]}, {"site": "O3", "mean": -1.58, "tensor": [[-1.69, -0.19, -0.09], [-0.21, -1.51, -0.1], [-0.11, 0, -1.54]]}, {"site": "O4", "mean": -1.62, "tensor": [[-1.59, 0.32, -0.1], [0.26, -1.6, 0.04], [-0.21, 0.09, -1.68]]}, {"site": "O5", "mean": -1.46, "tensor": [[-1.59, -0.31, -0.08], [-0.26, -1.59, -0.27], [-0.09, -0.32, -1.2]]}, {"site": "O6", "mean": -1.44, "tensor": [[-1.53, 0.09, 0.12], [0.13, -1.03, 0.07], [0.15, 0.03, -1.77]]}, {"site": "H1", "mean": 0.54, "tensor": [[0.42, -0.17, 0.2], [-0.14, 0.48, -0.2], [0.26, -0.36, 0.73]]}, {"site": "H2", "mean": 0.54, "tensor": [[1.03, 0.1, -0.09], [-0.06, 0.27, 0.02], [-0.05, 0.01, 0.32]]}, {"site": "H3", "mean": 0.59, "tensor": [[0.64, -0.31, -0.47], [-0.28, 0.53, 0.32], [-0.29, 0.2, 0.6]]}, {"site": "H4", "mean": 0.52, "tensor": [[0.45, -0.18, 0.28], [-0.12, 0.35, -0.11], [0.27, -0.22, 0.75]]}, {"site": "H5", "mean": 0.34, "tensor": [[0.41, 0.02, -0.05], [-0.02, 0.33, 0.02], [-0.02, 0.06, 0.27]]}, {"site": "H6", "mean": 0.35, "tensor": [[0.42, -0.06, 0.04], [-0.05, 0.29, 0], [0.03, 0.07, 0.33]]}]}, "structure": {"cell": {"a": 9.361, "b": 6.38, "c": 11.023, "beta": 118.27}, "sites": [["Ba", "4e", 0.1792, 0.0036, 0.7174], ["Sn", "2a", 0, 0, 0], ["Sn", "2d", 0.5, 0, 0.5], ["O", "4e", 0.0432, 0.5965, 0.693], ["O", "4e", 0.0901, 0.7123, 0.9807], ["O", "4e", 0.2213, 0.1486, 0.0818], ["O", "4e", 0.2873, 0.1585, 0.3944], ["O", "4e", 0.3726, 0.717, 0.455], ["O", "4e", 0.4946, 0.0214, 0.6886], ["H", "4e", 0.1309, 0.512, 0.7635], ["H", "4e", 0.1848, 0.7289, 0.9663], ["H", "4e", 0.261, 0.2211, 0.4632], ["H", "4e", 0.3088, 0.0713, 0.1569], ["H", "4e", 0.4241, 0.6223, 0.5319], ["H", "4e", 0.4904, 0.1696, 0.7051]], "relaxed_in": "r²SCAN", "starting_structure": "a measured one from the Crystallography Open Database"}, "ground_state": {"method": "r²SCAN", "program": "dft", "energy_above_hull_meV_per_atom": 0, "magnetic_order": "none"}, "run_times": {"this_property": ["HSE06 single point (56 atoms, 9 k-points): 28 s on 16 vCPUs (Intel Xeon).", "HSE06 DFPT permittivity and Born charges with their ground state (56 atoms, 9 k-points, further k-points of its own for the field's response): 2.2 min on 32 vCPUs (Intel Xeon).", "Together these used 78 vCPU-minutes."]}}